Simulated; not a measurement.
{"formula": "Sr2CuAs2", "space_group": "C2/m", "property": "plasma frequency and Fermi velocity", "method": {"name": "r²SCAN+rVV10", "program": "The DFT code and BoltzTraP2 26.3.1", "known_error": "In our tests on 28 metals, its plasma frequencies missed the measured ones by 13% in the median and were mostly too high, most of all in the magnets Fe and FeSn, at 1.7 and 2.6 times the measured."}, "notes": ["BoltzTraP2 interpolated the bands from 614 irreducible k-points. The sums over the Fermi surface are at 300 K, without spin–orbit coupling. The plasma frequency is Drude's, unscreened. All electrons are taken to have one mean free path λ, which isn't calculated. Correlations that make electrons heavier are left out."], "caution": "Some of these results are doubtful; see the notes after them.", "structure": {"cell": {"a": 11.36, "b": 4.243, "c": 10.892, "beta": 110.12}, "sites": [["Sr", "4i", 0.0869, 0, 0.4065], ["Sr", "4i", 0.3059, 0, 0.856], ["Cu", "4i", 0.423, 0, 0.178], ["As", "4i", 0.046, 0, 0.9091], ["As", "4i", 0.3436, 0, 0.3543]], "relaxed_in": "r²SCAN+rVV10", "starting_structure": "a calculated one from the Alexandria database"}, "values": {"plasma_frequency_eV": 0.38, "rms_fermi_velocity_1e5_m_per_s": 2.13, "resistivity_times_mean_free_path_1e-16_ohm_m2": 883, "lowest_plasma_frequency_eV": 0.23, "highest_plasma_frequency_eV": 0.53, "resistivity_times_mean_free_path_along_best_axis_1e-16_ohm_m2": 507, "resistivity_times_mean_free_path_along_worst_axis_1e-16_ohm_m2": null}, "ground_state": {"method": "r²SCAN+rVV10", "program": "dft", "energy_above_hull_meV_per_atom": 62, "magnetic_order": "none"}, "notes_on_the_results": {"notes": ["The plasma frequency is 0.53 eV along b, 0.31 at 13° from c and 0.23 at 13° from the normal to the bc plane, with a root mean square of 0.38. On their own k-mesh, these sums have 0.030 states per eV and atom at the Fermi level.", "The resistivity times λ is 507 × 10⁻¹⁶ Ω m² along b, 1100 at 16° from c and 1900 at 16° from the normal to the bc plane, with a harmonic mean of 883. A product of over 999 isn't given as a value, since it is only rough, and the k-mesh's noise can make it far too low.", "In this method it has few carriers, whose number rests on a slight overlap of the bands, so these figures are only rough.", "The remaining notes are on the crystal's structure and ground state.", "The ground state's bands, in r²SCAN+rVV10, touch or overlap only slightly, and that functional can close a real gap."]}, "run_times": {"this_property": ["r²SCAN+rVV10 single point with band energies, 5 runs (10 atoms, 180 k-points): from 12 s (bands at 85 k-points) to 27 s (bands at 320 k-points) on 16 vCPUs (AMD EPYC), summing to 93 s.", "BoltzTraP2, band interpolation and Boltzmann transport, 3 runs (10 atoms, 3 bands): from 2 s (85 irreducible k-points) to 3 s (614 irreducible k-points) on 4 vCPUs (Intel Xeon), summing to 7 s.", "Together these used 25 vCPU-minutes."]}}